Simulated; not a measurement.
{"title": "Selective deposition: a molecule's loss from a full layer of Hacac [acetylacetone (enol)] on hydroxylated monoclinic ZrO₂(-111), with 4.5 bridging OH per nm², by H₂ [hydrogen]", "notation": "A star marks what is bound to the surface. Where an atom or a bond is called the face's, it may be the layer's.", "scope": "Only a few sorts of loss were searched, and “the by-product” is whatever leaves the layer. No other isomer of what leaves was searched.", "series": [{"series": "Selective deposition: a molecule's loss from a layer of Hacac [acetylacetone (enol)] on each surface, by H₂ [hydrogen]", "what_changes": "the surface"}, {"series": "Selective deposition: a molecule's loss from a layer of each inhibitor on hydroxylated monoclinic ZrO₂(-111), with 4.5 bridging OH per nm², by H₂ [hydrogen]", "what_changes": "the inhibitor"}, {"series": "Selective deposition: a molecule's loss from a layer of Hacac [acetylacetone (enol)] on hydroxylated monoclinic ZrO₂(-111), with 4.5 bridging OH per nm², by each co-reactant", "what_changes": "the co-reactant"}], "method": {"slab": "The slab was cut from the bulk crystal, with 3 trilayers, of which the lowest is held. Water was split on it, at places that were sought with the learned potential PET-MAD and ranked in r²SCAN+rVV10. Its back has the same ending, which is held too. It carries a layer of C₅H₇O₂ from Hacac, held by O–Zr bonds, in place of some of the face's OH (Hacac + OH* → C₅H₇O₂* + H₂O), with 4 in the cell, or 3.0 per nm². Learned potentials proposed that packing, and it's full by our own criterion. For each sort of loss up to three molecules were tried, from the half that the potential finds better held (or the nearest pairs, for a disulfide), and the easiest is given. A weaker one may go sooner, and the last ones later. For this record DFT relaxed all but the 45 held atoms of the slab's 174 (Zr₃₆C₂₀H₃₆O₈₂), in a periodic cell of 11.97 by 12.18 Å at 114° (1.33 nm²) that is 30 Å high.", "dft": "Plane-wave PAW DFT, with a cutoff of 540 eV (around which the plane waves fade out), the Γ point alone, Gaussian smearing of 0.01 eV and a dipole correction. Each gas is one molecule in a box, at the same cutoff. Structures were converged on r²SCAN+rVV10's own forces, to 0.03 eV/Å unless a doubt says otherwise, by our optimiser, in which a learned potential only chooses the next point. Each energy is then a single point with a search for lower electronic states, magnetic ones included. The values in HSE06-D3(BJ), optB88-vdW, rev-vdW-DF2 and ωB97M-V are such single points on r²SCAN+rVV10's structures, and not those methods' own minima or saddles.", "search_for_poses": "The bound state is the lowest unreacted one that the searches for reactions met, so only places near the reacting sites were tried.", "search_for_reactions": "The sorts of reaction were chosen by rule, from the molecule's groups and the face's sites. Each was searched with the potential PET-MAD (PET-MAD-S 1.6, learned from r²SCAN without spin), with D3(BJ) added, from many docked starts at a few sites of each kind, by climbing from half-made bonds and by driving them. DFT followed the likeliest paths of the likeliest sorts, going by their tops and by how firmly their products are held. A product is its own path's, and a lower one may lie at another site. A saddle has a negative curvature in DFT, and was followed down on both sides. No barrier was searched for between the gas, the bound state and a path's own start. A lower path, or another reaction altogether, may exist.", "warnings": "The optimiser's points go through the program's interface for dynamics, which can warn of a trajectory's energy whenever the search jumps to an unrelated structure. A real change of electronic state at a given structure shows against its single point, and is then listed as a doubt.", "states": "All of these are r²SCAN+rVV10's, unless a key names another method. An atom's number is its place in the cell, and a bonded neighbour is any atom within about 1.3 times the sum of the covalent radii, which at a saddle can be a mere contact. Energies count from the surface before the step, with any arriving gas far away. An imaginary wavenumber is from DFT's curvature along a direction that the optimiser's model gave, so its size is a lower limit. A slab's gap and edges are those of the whole thin slab at its k-points, surface states and underside included, so they aren't the material's own. Where a molecule has no bound empty level, its LUMO is a state of its box. The dipole is the whole cell's, and is positive where its positive end is on top. Lists of vibrations hold the other atoms still, and so can give a smaller imaginary one. Positions are those of the molecule and the atoms that hold it, with the vacuum along +z."}, "known_errors": ["This method's transition states missed our check against measurements: r²SCAN+rVV10 put 18 of 19, mostly of small molecules on silicon and metals, lower against the gas than experiments do, and was off by 0.38 eV on average (76% of their mean size, or 3.7 decades in a rate at 250 °C), and rev-vdW-DF2 by 0.30 eV (59%). A second check judged r²SCAN+rVV10's mean errors by pass marks that we fixed beforehand. Its measurements are mostly of small molecules, and its desorptions mostly of weakly bound ones, near 200 K. The 55 free-energy barriers to desorption from metals were 22% off, mostly too high, which passes, but is no better than guessing one value for all (rev-vdW-DF2 was 30% off, mostly too low, and misses). Without Au and Ag r²SCAN+rVV10's error is 32%, which would miss. The 31 on bare oxides and graphite were 18% off, which passes (rev-vdW-DF2 was 29% off, and misses). The 20 prefactors of desorption were 1.5 decades off, mostly too high, which only just passes, but is no better than guessing one value for all. The 16 free-energy barriers to a first reaction on metals were 26% off, mostly too low, which misses (rev-vdW-DF2 was 26% off, mostly too low, and misses). The 14 free-energy barriers to a layer's decomposition on metals were 51% off, mostly too high, which misses, and is no better than guessing one value for all (rev-vdW-DF2 was 50% off, and misses). The worst was four times too high, in a perfect layer that left its fragments no free site, and 3 more layers gave no value. The 10 chances that a precursor reacts at a collision were 4.2 decades off, too high in 8, which misses, and is no better than guessing one value for all (rev-vdW-DF2 was 4.0 decades off, too high in 8, and misses). About half of those references are our estimates from the dose that saturates a face, whereas the calculation is for its best site. The 12 chances that H₂ or CH₄ reacts at a collision with a metal were 1.6 decades off, too high in 12, which passes (rev-vdW-DF2 was 1.0 decades off, too high in 10, and passes). The 43 full layers' densities were 27% off, which misses. On metals the outcome was right for 42 of 43 molecules that react on heating, and 18 of 27 that leave whole, which misses. Another 5 of its slowest cases hadn't ended. No rate was checked for a precursor of Mo, Ru or Hf, on a native oxide, or for any precursor on a layer.", "Outside the rates, energies are electronic ones, extrapolated to no smearing, with no zero-point, thermal or entropy terms and no spin–orbit coupling. They hold for this slab and coverage, and the slab's size wasn't varied for this case.", "The layer is one small, perfect patch, and its neighbours' rearranging adds noise to every energy. A molecule beside a gap, a step or an earlier loss may go much sooner. One that has made further bonds to the face or to its neighbours, which this layer leaves out, may go much later.", "These are calculated steps on ideal slabs, and no forecast of whether or where a film grows, even where the methods agree. A rule that we built on such steps called 22 of 50 published cases of selective deposition rightly (44%), where always saying “no selectivity” gets 25."], "doubts": ["Some of these results are doubtful; see the notes after them."], "binding": {"value": {"quantity": "adsorption energy, which is negative where it binds. With its sign turned it's the barrier to desorption, if none lies in the way of adsorption", "eV": {"r²SCAN+rVV10": -0.07, "HSE06-D3(BJ)": -0.04, "optB88-vdW": -0.09, "rev-vdW-DF2": -0.06, "ωB97M-V": -0.1}, "agreement": "The slab's 5 methods with dispersion agree on the sign, and span 0.06 eV, about a value near zero."}, "held_by": "no bond or hydrogen bond, going by distances", "shortest_distances_Å": {"its H to the face's H": 2.02}, "states": {"the surface alone": {"bonded_neighbours_Å": {"H118": "O116 0.96"}, "bader_charges_e": {"H118": 0.58}, "gap_eV": {"r²SCAN+rVV10": 3.21, "HSE06-D3(BJ)": 4.07}, "band_edges_from_the_vacuum_eV": {"r²SCAN+rVV10": {"highest_filled": -4.96, "lowest_empty": -1.75}, "HSE06-D3(BJ)": {"highest_filled": -5.42, "lowest_empty": -1.35}}, "dipole_e_Å": 0.89}, "the free molecule": {"bonded_neighbours_Å": {"H175": "H176 0.74", "H176": "H175 0.74"}, "bader_charges_e": {"H175": 0.0, "H176": 0.0}, "homo_lumo_gap_eV": {"r²SCAN+rVV10": 10.91, "HSE06-D3(BJ)": 11.49}}, "the bound molecule": {"bonded_neighbours_Å": {"H118": "O116 0.96", "H175": "H176 0.75", "H176": "H175 0.75"}, "bader_charges_e": {"H118": 0.58, "H175": 0.02, "H176": -0.02, "sum over the atoms from the gas": 0.0}, "gap_eV": {"r²SCAN+rVV10": 3.19, "HSE06-D3(BJ)": 4.04}, "dipole_e_Å": 0.95}}, "vibrations": {"method": "r²SCAN+rVV10, harmonic, with imaginary wavenumbers written as negative", "moving_atoms": "H2", "zero_point_energy_less_the_reactants_eV": 0.08, "wavenumbers_per_cm": [4339, 428, 320, 235, 222, 171]}, "positions_Å": "O116 0.47 2.50 15.67; H118 0.92 2.96 16.39; H175 2.52 4.06 17.20; H176 1.89 4.38 17.45"}, "reactions": [{"sort": "the group's replacement by the co-reactant", "equation": "C₅H₇O₂* + H₂ → Hacac + H*", "reacting_bonds": {"where_the_path's_search_began": "at a Zr atom bonded to seven O, for the second molecule that was tried", "bonds_to_form": ["H176–O153", "H175–Zr99"], "bonds_to_break": ["H175–H176"], "bonds_free_to_break_or_stay": ["O149–Zr104", "O153–Zr99"]}, "outcome": "One saddle was found on the path.", "values": [{"quantity": "barrier, from the bound molecule to the highest saddle", "eV": {"r²SCAN+rVV10": 2.27, "HSE06-D3(BJ)": 2.2, "optB88-vdW": 2.29, "rev-vdW-DF2": 2.21, "ωB97M-V": 2.33}, "agreement": "The slab's 5 methods with dispersion span 0.13 eV, or 6% of r²SCAN+rVV10's value."}, {"quantity": "energy of the highest saddle, from the reactants apart", "eV": {"r²SCAN+rVV10": 2.19, "HSE06-D3(BJ)": 2.16, "optB88-vdW": 2.2, "rev-vdW-DF2": 2.16, "ωB97M-V": 2.23}, "agreement": "The slab's 5 methods with dispersion agree on the sign, and span 0.07 eV, or 3% of r²SCAN+rVV10's value."}, {"quantity": "reaction energy with all the products on the surface, from the reactants apart", "eV": {"r²SCAN+rVV10": 1.94, "HSE06-D3(BJ)": 1.95, "optB88-vdW": 1.96, "rev-vdW-DF2": 1.9, "ωB97M-V": 2.09}, "agreement": "The slab's 5 methods with dispersion agree on the sign, and span 0.19 eV, or 10% of r²SCAN+rVV10's value."}, {"quantity": "reaction energy with the by-product in the gas, from the reactants apart", "eV": {"r²SCAN+rVV10": 2.74, "HSE06-D3(BJ)": 2.65, "optB88-vdW": 2.85, "rev-vdW-DF2": 2.49, "ωB97M-V": 2.87}, "agreement": "The slab's 5 methods with dispersion agree on the sign, and span 0.38 eV, or 14% of r²SCAN+rVV10's value."}, {"quantity": "desorption energy of the by-product, which includes the surface's relaxation afterwards, with no barrier searched for", "eV": {"r²SCAN+rVV10": 0.8, "HSE06-D3(BJ)": 0.71, "optB88-vdW": 0.88, "rev-vdW-DF2": 0.59, "ωB97M-V": 0.78}, "agreement": "The slab's 5 methods with dispersion agree on the sign, and span 0.29 eV, or 36% of r²SCAN+rVV10's value."}], "states": [{"state": "the path's start", "is": "a minimum", "energy_eV": -0.07, "lengths_Å": {"H176–O153": 2.9, "H175–Zr99": 3.48, "H175–H176": 0.75, "O149–Zr104": 2.23, "O153–Zr99": 2.2}, "bonded_neighbours_Å": {"Zr99": "O111 2.05, O90 2.13, O106 2.16, O96 2.17, O78 2.17, O153 2.20, O87 2.20", "Zr104": "O83 2.09, O87 2.14, O106 2.15, O113 2.16, O109 2.20, O149 2.23, O167 2.39", "O149": "C148 1.26, Zr104 2.23", "O153": "C151 1.27, Zr99 2.20", "H175": "H176 0.75", "H176": "H175 0.75"}, "bader_charges_e": {"Zr99": 2.68, "Zr104": 2.73, "O149": -1.25, "O153": -1.29, "H175": 0.02, "H176": -0.02, "sum over the atoms from the gas": 0.0}, "gap_eV": {"r²SCAN+rVV10": 3.19, "HSE06-D3(BJ)": 4.04}, "dipole_e_Å": 0.95}, {"state": "the saddle", "is": "a saddle", "energy_eV": 2.19, "lengths_Å": {"H176–O153": 1.0, "H175–Zr99": 2.08, "H175–H176": 1.72, "O149–Zr104": 2.32, "O153–Zr99": 2.4}, "angles_deg": {"H175–H176–O153": 109, "Zr99–O153–H176": 84, "H176–H175–Zr99": 82, "O153–Zr99–H175": 60}, "imaginary_wavenumber_per_cm": 632, "bonded_neighbours_Å": {"Zr99": "O111 2.05, O90 2.11, O106 2.18, O96 2.19, O78 2.26, O87 2.28, O153 2.40, H175 2.08", "Zr104": "O83 2.04, O106 2.10, O87 2.13, O109 2.18, O113 2.18, O149 2.32, O167 2.39", "O149": "C148 1.24, Zr104 2.32", "O153": "H176 1.00, C151 1.34, Zr99 2.40", "H175": "Zr99 2.08", "H176": "O153 1.00"}, "bader_charges_e": {"Zr99": 2.61, "Zr104": 2.7, "O149": -1.25, "O153": -1.26, "H175": -0.54, "H176": 0.63}, "gap_eV": {"r²SCAN+rVV10": 1.93, "HSE06-D3(BJ)": 2.69}, "dipole_e_Å": 1.07}, {"state": "the path's end", "is": "a minimum", "energy_eV": 1.94, "lengths_Å": {"H176–O153": 1.05, "H175–Zr99": 2.0, "H175–H176": 2.75, "O149–Zr104": 2.58, "O153–Zr99": 2.4}, "bonded_neighbours_Å": {"Zr99": "H175 2.00, O111 2.05, O90 2.11, O106 2.18, O96 2.19, O78 2.31, O87 2.32, O153 2.40", "Zr104": "O83 2.00, O106 2.09, O87 2.12, O109 2.18, O113 2.19, O167 2.35, O149 2.58", "O149": "C148 1.27, Zr104 2.58", "O153": "H176 1.05, C151 1.31, Zr99 2.40", "H175": "Zr99 2.00", "H176": "O153 1.05"}, "bader_charges_e": {"Zr99": 2.6, "Zr104": 2.68, "O149": -1.23, "O153": -1.24, "H175": -0.53, "H176": 0.64}, "gap_eV": {"r²SCAN+rVV10": 1.83, "HSE06-D3(BJ)": 2.61}, "dipole_e_Å": 1.04}, {"state": "the surface after the step", "is": "a minimum", "lengths_Å": {"H175–Zr99": 2.02}, "bonded_neighbours_Å": {"Zr99": "H175 2.02, O111 2.04, O96 2.17, O106 2.17, O90 2.17, O78 2.21, O87 2.22", "Zr104": "O83 2.00, O87 2.07, O106 2.11, O113 2.16, O109 2.20, O167 2.35", "H175": "Zr99 2.02"}, "bader_charges_e": {"Zr99": 2.58, "Zr104": 2.66, "H175": -0.61}, "gap_eV": {"r²SCAN+rVV10": 2.7, "HSE06-D3(BJ)": 3.59}, "band_edges_from_the_vacuum_eV": {"r²SCAN+rVV10": {"highest_filled": -4.78, "lowest_empty": -2.08}, "HSE06-D3(BJ)": {"highest_filled": -5.28, "lowest_empty": -1.69}}, "dipole_e_Å": 0.76}, {"state": "the leaving gas", "is": "a molecule of C₅H₈O₂", "lengths_Å": {"H176–O153": 1.03}, "bonded_neighbours_Å": {"O149": "C148 1.25", "O153": "H176 1.03, C151 1.31", "H176": "O153 1.03"}, "bader_charges_e": {"O149": -1.2, "O153": -1.2, "H176": 0.64}, "homo_lumo_gap_eV": {"r²SCAN+rVV10": 4.08, "HSE06-D3(BJ)": 4.96}}], "vibrations_at_its_top": {"method": "r²SCAN+rVV10, harmonic, with imaginary wavenumbers written as negative", "moving_atoms": "C5H9O2", "zero_point_energy_less_the_reactants_eV": 0.16, "wavenumbers_per_cm": [3237, 3179, 3156, 3122, 3084, 3042, 3021, 2974, 1668, 1570, 1478, 1461, 1450, 1447, 1406, 1376, 1363, 1327, 1226, 1190, 1067, 1050, 1025, 1012, 990, 945, 936, 899, 811, 808, 642, 627, 533, 492, 409, 375, 265, 259, 228, 181, 181, 135, 128, 97, 78, 58, 43, -617]}, "positions_Å": {"the saddle": "O83 6.15 6.58 13.22; O87 3.31 7.38 13.47; Zr99 2.02 5.71 14.33; Zr104 5.02 7.33 14.74; O106 4.12 5.44 14.89; O109 6.49 8.93 14.83; O113 3.97 9.20 15.10; C147 5.12 8.51 19.12; C148 4.20 7.93 18.08; O149 4.68 7.47 17.03; C150 2.79 7.98 18.37; C151 1.83 7.49 17.54; C152 0.37 7.71 17.68; O153 2.16 6.72 16.50; H154 4.97 7.99 20.07; H155 4.88 9.56 19.28; H156 6.16 8.41 18.81; H157 2.48 8.51 19.26; H158 0.12 8.23 18.60; H159 0.02 8.32 16.84; H160 -0.14 6.74 17.65; O167 6.80 6.14 15.80; H175 2.14 4.52 16.04; H176 2.78 5.97 16.70", "the surface after the step": "O78 1.67 5.71 12.07; O83 6.14 6.59 13.18; O87 3.36 7.42 13.37; O90 2.48 3.79 13.70; O96 0.85 7.63 13.94; Zr99 2.05 5.85 14.24; Zr104 4.98 7.31 14.65; O106 4.08 5.41 14.86; O109 6.49 8.90 14.80; O111 0.18 5.29 14.83; O113 4.03 9.19 15.11; O167 6.71 6.17 15.76; H175 2.50 7.11 15.75"}}], "rates": {"about": "Rates are by transition-state theory, from each named method's energies on r²SCAN+rVV10's structures, with a value for each temperature. The spread is the range of the methods' logarithms. rev-vdW-DF2 and optB88-vdW are close kin, so their agreement shows little. Gases are ideal, with their translation, rigid rotation, symmetry number and spin. Calculated vibrations are r²SCAN+rVV10's harmonic ones, of the whole molecule and of the surface's light atoms that it engages. A small imaginary one counts as real, and any under 50 cm⁻¹ is raised to that. Every site is taken to cover 0.2 nm², to match the calculated one, to ignore its neighbours and to trap each molecule that strikes it while it's empty. Desorption follows from that by detailed balance. “At once” marks a constant over kT/h, about 10¹³ s⁻¹, where this theory fails and no spread is given. A reaction's rate is how fast an unreacted site is converted for good, if that were its only reaction. A layer's group that leaves as a molecule counts as lost only once it's in the gas. The rate includes the wait for a molecule, so it can't exceed the collisions, and methods that all reach that limit may still differ on the barrier. Tunnelling, other conformers and a weakly bound molecule's free gliding are left out, so the spread isn't the whole error. These are single steps on an ideal face, and not rates of growth.", "celsius": [150, 250, 350, 450], "gas_pressure_Pa": 10, "log10_collisions_with_a_site_per_second": [5.3, 5.2, 5.2, 5.1], "the_whole_molecule": {"vibrations": "calculated", "entropy_of_adsorption_J_per_mol_K_at_250_C_and_1_bar": -90, "desorption": {"log10_rate_constant_per_second": {"r²SCAN+rVV10": ["at once", "at once", "at once", "at once"], "rev-vdW-DF2": ["at once", "at once", "at once", "at once"], "optB88-vdW": ["at once", "at once", "at once", "at once"], "HSE06-D3(BJ)": ["at once", "at once", "at once", "at once"], "ωB97M-V": ["at once", "at once", "at once", "at once"]}}, "log10_share_of_sites_taken_if_it_did_not_react": {"r²SCAN+rVV10": [-8.7, -8.7, -8.7, -8.7], "rev-vdW-DF2": [-8.9, -8.9, -8.9, -8.8], "optB88-vdW": [-8.5, -8.6, -8.6, -8.6], "HSE06-D3(BJ)": [-9.1, -9.0, -9.0, -8.9], "ωB97M-V": [-8.4, -8.5, -8.5, -8.5], "spread": [0.7, 0.5, 0.5, 0.4]}}, "reactions": [{"equation": "C₅H₇O₂* + H₂ → Hacac + H*", "vibrations": "calculated", "over_its_transition_state_from_the_bound_molecule": {"log10_prefactor_per_second_at_250_C": 11.8, "arrhenius_activation_energy_eV_at_250_C": {"r²SCAN+rVV10": 2.29, "rev-vdW-DF2": 2.23, "optB88-vdW": 2.31, "HSE06-D3(BJ)": 2.22, "ωB97M-V": 2.35}, "log10_rate_constant_per_second": {"r²SCAN+rVV10": [-15.5, -10.3, -6.7, -4.2], "rev-vdW-DF2": [-14.8, -9.7, -6.3, -3.8], "optB88-vdW": [-15.8, -10.5, -6.9, -4.3], "HSE06-D3(BJ)": [-14.7, -9.6, -6.2, -3.7], "ωB97M-V": [-16.2, -10.9, -7.2, -4.6], "spread": [1.5, 1.3, 1.0, 0.9]}}, "log10_reverse_rate_constant_per_second": {"r²SCAN+rVV10": [10.7, 11.3, 11.7, 12.0], "rev-vdW-DF2": [10.7, 11.3, 11.7, 12.0], "optB88-vdW": [10.9, 11.5, 11.8, 12.1], "HSE06-D3(BJ)": [11.2, 11.7, 12.1, 12.3], "ωB97M-V": [12.0, 12.4, 12.6, 12.8], "spread": [1.3, 1.1, 0.9, 0.8]}, "desorption_of_its_by_product": {"log10_prefactor_per_second_at_250_C": 19.0, "arrhenius_activation_energy_eV_at_250_C": {"r²SCAN+rVV10": 0.71, "optB88-vdW": 0.79, "ωB97M-V": 0.69}, "log10_rate_constant_per_second": {"r²SCAN+rVV10": [10.5, 12.2, "at once", "at once"], "rev-vdW-DF2": ["at once", "at once", "at once", "at once"], "optB88-vdW": [9.6, 11.4, 12.6, "at once"], "HSE06-D3(BJ)": [11.6, "at once", "at once", "at once"], "ωB97M-V": [10.7, 12.3, "at once", "at once"]}}, "log10_chance_that_a_colliding_molecule_reacts_before_it_leaves": {"r²SCAN+rVV10": [-29.9, -24.3, -20.6, -18.0], "rev-vdW-DF2": [-29.0, -23.8, -20.3, -17.8], "optB88-vdW": [-30.9, -24.6, -20.8, -18.1], "HSE06-D3(BJ)": [-29.2, -23.9, -20.3, -17.8], "ωB97M-V": [-31.2, -24.9, -21.0, -18.3], "spread": [2.2, 1.1, 0.7, 0.5]}, "log10_rate_per_site_per_second": {"r²SCAN+rVV10": [-24.6, -19.1, -15.5, -12.9], "rev-vdW-DF2": [-23.8, -18.6, -15.1, -12.6], "optB88-vdW": [-25.7, -19.4, -15.6, -13.0], "HSE06-D3(BJ)": [-23.9, -18.7, -15.2, -12.7], "ωB97M-V": [-26.0, -19.7, -15.8, -13.2], "spread": [2.2, 1.1, 0.7, 0.6]}}]}, "notes_on_the_results": {"doubts": ["Every OH bridges two Zr, whereas half of those on the like face of HfO₂ are terminal, so the two differ in their sites as well as their cation.", "The layer is crowded, in that its weakest molecule gains 0.6 eV less than a lone one in r²SCAN+rVV10. Any one molecule's loss can relieve that, so a fast loss may only thin the layer."]}, "run_times": ["r²SCAN+rVV10 relaxation, with the learned potential PET-MAD choosing the steps, 7 runs (161 to 176 atoms): 81 to 312 s each on 16 vCPUs (AMD EPYC, Intel Xeon).", "r²SCAN+rVV10 single point, with a search for lower electronic states, 10 runs (161 to 176 atoms): 268 to 502 s each on 16 vCPUs (AMD EPYC, Intel Xeon).", "r²SCAN+rVV10 relaxation of a molecule in the DFT code, with the learned potential PET-MAD choosing the steps, 2 runs (2 to 15 atoms): 13 to 56 s each on 8 vCPUs (AMD EPYC).", "r²SCAN+rVV10 single point of a molecule in the DFT code, with a search for lower electronic states, 2 runs (2 to 15 atoms): 18 to 41 s each on 8 vCPUs (AMD EPYC).", "search for the step's paths with the learned potential PET-MAD and D3(BJ) (176 atoms): 5,790 s on 32 vCPUs (AMD EPYC).", "r²SCAN+rVV10 search for saddles and their ends in the DFT code, with the learned potential PET-MAD choosing the steps (176 atoms): 1,225 s on 16 vCPUs (AMD EPYC).", "anneals by molecular dynamics, and relaxations with a learned potential, and not DFT (161 atoms): 48 s on one shared H100.", "rev-vdW-DF2 single point of a molecule in the DFT code, with a search for lower electronic states, 2 runs (2 to 15 atoms): 10 to 46 s each on 8 vCPUs (AMD EPYC).", "optB88-vdW single point of a molecule in the DFT code, with a search for lower electronic states, 2 runs (2 to 15 atoms): 10 to 39 s each on 8 vCPUs (AMD EPYC).", "HSE06-D3(BJ) single point of a molecule in the DFT code, with a search for lower electronic states, 2 runs (2 to 15 atoms): 9 to 41 s each on 8 vCPUs (AMD EPYC).", "ωB97M-V single point of a molecule in the DFT code, with a search for lower electronic states, 2 runs (2 to 15 atoms): 25 to 124 s each on 8 vCPUs (AMD EPYC).", "rev-vdW-DF2 single point, with a search for lower electronic states (174 atoms): 93 s on 16 vCPUs (AMD EPYC).", "optB88-vdW single point, with a search for lower electronic states (174 atoms): 93 s on 16 vCPUs (AMD EPYC).", "HSE06-D3(BJ) single point, with a search for lower electronic states (174 atoms): 19 s on one H100.", "ωB97M-V single point, with a search for lower electronic states (174 atoms): 59 s on one H200.", "rev-vdW-DF2 single points on 4 structures in the DFT code, with a search for lower electronic states (176 atoms): 362 s on 16 vCPUs (AMD EPYC).", "optB88-vdW single points on 4 structures in the DFT code, with a search for lower electronic states (176 atoms): 328 s on 16 vCPUs (AMD EPYC).", "HSE06-D3(BJ) single points on 4 structures in the DFT code, with a search for lower electronic states (176 atoms): 75 s on one H100.", "ωB97M-V single points on 4 structures in the DFT code, with a search for lower electronic states (176 atoms): 204 s on one H200.", "r²SCAN+rVV10 force constants by finite differences in the DFT code, 7 runs (161 to 176 atoms): 132 to 1,587 s each on 16 vCPUs (AMD EPYC).", "r²SCAN+rVV10 force constants by finite differences in the DFT code, 2 runs (2 to 15 atoms): 25 to 677 s each on 8 vCPUs (AMD EPYC)."]}